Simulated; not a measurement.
{"formula": "Na4Cr3NpS8", "space_group": "R-3m", "property": "effective masses", "method": {"name": "r²SCAN without spin–orbit coupling or phonons, as the bare bands' conductivity masses, averaged over each edge's carriers at 300 K", "program": "The DFT code and BoltzTraP2 26.3.1"}, "notes": ["A carrier's mass is the harmonic mean over directions.", "The distance to the next band is the least at one k-point, among the states within 0.1 eV of the edge.", "The moments are held in their order, which a real crystal may have lost at 300 K. Another order, even of nearly the same energy, can halve or double a heavy mass.", "Values are capped at 50 mₑ. A heavier mass is only rough, and the interpolation's noise can make it far too light.", "The calculated cell is nearly 8 copies of a smaller one. That folds the bands, so the next band can be the same one, brought from another wavevector.", "In reality an actinide's 5f bands are much changed by spin–orbit coupling and by correlation, which are left out, so the figures for any edge that is made of them are only a rough guide.", "The remaining notes are on the crystal's structure and ground state.", "A partly filled 5f shell has several states in r²SCAN, and a calculation can end in one that is up to 0.1 eV per atom above the lowest, with another gap and another ranking of the magnetic orders.", "The ground state's moments on neptunium are the spins alone, without the orbital moments that spin–orbit coupling brings. The real moments on neptunium, and their order, may be quite different, or they may vanish.", "r²SCAN puts the filled 5f levels of neptunium too high and the empty ones too low, so the real gap may be much wider than r²SCAN's.", "r²SCAN can choose the wrong magnetic order, or give one to a crystal that really has none."], "caution": "Some of these results are doubtful; see the notes after them.", "values": {"electron_mass_mₑ": 1.0, "electron_masses_by_direction_mₑ": {"in the ab plane": 0.68, "along c": "over 50"}, "electron_density_of_states_mass_mₑ": 3.2, "effective_density_of_conduction_states_at_300_K_per_cm3": 1.5e+20, "distance_to_the_next_conduction_band_of_its_spin_eV": 0.11, "hole_mass_mₑ": 25, "hole_masses_by_direction_mₑ": {"in the ab plane": 18, "along c": "over 50"}, "hole_density_of_states_mass_mₑ": 15, "effective_density_of_valence_states_at_300_K_per_cm3": 1.4e+21, "distance_to_the_next_valence_band_of_its_spin_eV": 0.25}, "structure": {"cell": {"a": 7.374, "c": 19.755}, "sites": [["Na", "3a", 0, 0, 0], ["Na", "9e", 0.5, 0, 0], ["Cr", "9d", 0.5, 0, 0.5], ["Np", "3b", 0, 0, 0.5], ["S", "6c", 0, 0, 0.2311], ["S", "18h", 0.1546, 0.8454, 0.0945]], "relaxed_in": "r²SCAN", "starting_structure": "a calculated one from the Alexandria database"}, "ground_state": {"method": "r²SCAN", "program": "dft", "energy_above_hull_meV_per_atom": 55, "magnetic_order": "antiferromagnetic", "kind_of_order_is_decided_in_this_method": false}, "notes_on_the_results": {"notes": ["Electrons: 0.68 mₑ in the ab plane and 190 along c, with a harmonic mean of 1.02. Their density-of-states mass, with all bands and valleys, is 3.25 mₑ. At the edge's own wavevector, the next band of its spin lies 0.20 eV higher. Among the states within 0.1 eV of the edge, that vertical distance falls to about 0.11 eV.", "Holes: 18.2 mₑ in the ab plane and 110 along c, with a harmonic mean of 25.3. Their density-of-states mass, with all bands and valleys, is 14.6 mₑ. At the edge's own wavevector, the next band of its spin lies 0.34 eV lower. Among the states within 0.1 eV of the edge, that vertical distance falls to about 0.25 eV.", "The gap of these bands, 0.31 eV, is well under HSE06's, 1.14, so their edges may be other states than the real ones, or have other shapes.", "The real crystal may be a metal, without these band edges.", "The remaining notes are on the crystal's structure and ground state.", "The magnetic order is undecided, since the lowest states are too close to rank with confidence.", "The gap depends on the order: in r²SCAN and on the same k-points, another state, with a net moment of 13.0 μB per formula unit, has no gap.", "The ground state's band edges weren't searched for again with spin–orbit coupling, so its gap with that may be too wide."], "on_the_method": {"known_error": "We have no test on magnets or on bands as narrow as its holes', whose masses depend strongly on the functional, and whose real carriers often hop as small polarons."}}, "run_times": {"this_property": ["r²SCAN single point with band energies, 6 runs (32 atoms, 392 k-points, spin-polarised): from 2.5 min (bands at 1 k-point) to 7.5 min (bands at 262 k-points) on 16 vCPUs (Intel Xeon), summing to 31 min.", "BoltzTraP2, band interpolation and Boltzmann transport (32 atoms, 20 bands, 353 irreducible k-points): 8 s on 4 vCPUs (Intel Xeon).", "Together these used 8.2 vCPU-hours."]}}